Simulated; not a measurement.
{"formula": "CaH2", "space_group": "Pnma", "property": "phonon spectrum", "method": {"name": "harmonic phonons by finite displacements in r²SCAN", "program": "Our DFT code for the forces and phonopy 4.13 for the interpolation, with our own scripts for the force constants and sums", "known_error": "In our tests of r²SCAN on insulators without moments, the highest optical frequency at Γ, without any longitudinal shift, was typically 1.3% from the measured one (91 crystals) and the entropy at 298 K 1.2% (62), with nine in ten within about 6 and 4%, but one soft polar mode was 30% too low."}, "notes": ["The force constants are from frozen waves at 9 distinct wavevectors, on a superlattice that is at least 13 Å across.", "The LO–TO splitting is from Born charges and ε∞ found by perturbation theory in our DFT code with r²SCAN.", "The optical frequencies at Γ are without the shift of the longitudinal modes.", "The sums over the modes are given whether or not the crystal survives to each temperature, and leave out anharmonicity and thermal expansion.", "An instability between the calculated wavevectors could be missed, as could a weak one to a uniform strain.", "The Debye temperature is that of a Debye spectrum with the same mean frequency, and can lie far from the usual one, which rests on the sound waves.", "The dispersion's lines are in the reciprocal axes of the conventional cell, and run from Γ up to the wave that doubles the primitive cell. A point with * is interpolated, which is least sure for the lowest branches, and can make a real mode imaginary. At ζ = 0 the longitudinal modes have their shift for that direction.", "Wavevectors q are in the reciprocal axes of the conventional cell.", "The remaining notes are on the crystal's structure and ground state.", "The gap in r²SCAN is typically 20 to 30% too narrow, by our tests."], "caution": "The crystal's structure or ground state is in some doubt; see the notes after the results.", "structure": {"cell": {"a": 5.888, "b": 3.555, "c": 6.759}, "sites": [["Ca", "4c", 0.2392, 0.25, 0.1111], ["H", "4c", 0.3557, 0.25, 0.4278], ["H", "4c", 0.4737, 0.25, 0.8238]], "relaxed_in": "r²SCAN", "starting_structure": "a measured one from the Crystallography Open Database"}, "values": {"has_imaginary_modes": false, "highest_frequency_cm-1": 1204, "optical_frequencies_at_gamma_cm-1": [122, 145, 154, 173, 191, 199, 231, 236, 272, 593, 601, 617, 656, 685, 696, 718, 734, 745, 774, 780, 914, 915, 976, 988, 1007, 1017, 1032, 1039, 1048, 1052, 1076, 1119, 1168], "highest_longitudinal_frequency_at_gamma_cm-1": 1204, "frequencies_at_zone_boundary_cm-1": {"q = (0, 0, 1/2)": [86, 86, 105, 105, 160, 160, 163, 163, 202, 202, 253, 253, 634, 634, 636, 636, 712, 712, 742, 742, 761, 761, 917, 917, 945, 945, 994, 994, 997, 997, 1050, 1050, 1101, 1101, 1188, 1188], "q = (1/2, 0, 0)": [105, 105, 107, 107, 151, 151, 154, 154, 190, 190, 264, 264, 619, 619, 634, 634, 701, 701, 721, 721, 763, 763, 919, 919, 989, 989, 998, 998, 1048, 1048, 1052, 1052, 1063, 1063, 1155, 1155], "q = (1/2, 0, 1/2)": [122, 122, 130, 130, 138, 138, 157, 157, 224, 224, 226, 226, 635, 635, 640, 640, 697, 697, 709, 709, 776, 776, 899, 899, 986, 986, 992, 992, 1000, 1000, 1051, 1051, 1112, 1112, 1165, 1165], "q = (0, 1/2, 1/2)": [140, 140, 153, 153, 183, 183, 204, 204, 217, 217, 274, 274, 611, 611, 623, 623, 650, 650, 770, 770, 811, 811, 813, 813, 934, 934, 948, 948, 1031, 1031, 1072, 1072, 1123, 1123, 1124, 1124], "q = (1/2, 1/2, 0)": [140, 140, 140, 140, 199, 199, 199, 199, 244, 244, 244, 244, 628, 628, 628, 628, 699, 699, 699, 699, 791, 791, 791, 791, 950, 950, 950, 950, 1053, 1053, 1053, 1053, 1128, 1128, 1128, 1128], "q = (1/2, 1/2, 1/2)": [148, 148, 148, 148, 177, 177, 177, 177, 255, 255, 255, 255, 623, 623, 623, 623, 692, 692, 692, 692, 791, 791, 791, 791, 958, 958, 958, 958, 1050, 1050, 1050, 1050, 1129, 1129, 1129, 1129], "q = (0, 1/2, 0)": [152, 152, 157, 157, 178, 178, 193, 193, 235, 235, 256, 256, 625, 625, 634, 634, 696, 696, 744, 744, 772, 772, 819, 819, 933, 933, 951, 951, 1042, 1042, 1078, 1078, 1110, 1110, 1125, 1125]}, "dispersion_cm-1": {"(ζ, 0, 0)": {"ζ = 0": [0, 0, 0, 122, 145, 154, 173, 191, 199, 231, 241, 272, 593, 617, 656, 665, 685, 696, 734, 745, 774, 780, 886, 915, 976, 988, 1007, 1017, 1032, 1039, 1048, 1052, 1076, 1076, 1119, 1174], "ζ = 1/4*": [58, 60, 95, 127, 139, 142, 167, 168, 181, 243, 255, 255, 599, 622, 648, 649, 688, 704, 722, 737, 768, 772, 899, 921, 983, 987, 1000, 1011, 1041, 1041, 1050, 1052, 1066, 1073, 1133, 1170], "ζ = 1/2": [105, 105, 107, 107, 151, 151, 154, 154, 190, 190, 264, 264, 619, 619, 634, 634, 701, 701, 721, 721, 763, 763, 919, 919, 989, 989, 998, 998, 1048, 1048, 1052, 1052, 1063, 1063, 1155, 1155]}, "(0, ζ, 0)": {"ζ = 0": [0, 0, 0, 122, 145, 154, 173, 191, 199, 231, 236, 272, 593, 601, 656, 685, 696, 718, 734, 745, 774, 780, 882, 914, 915, 976, 988, 1007, 1032, 1039, 1048, 1052, 1076, 1119, 1150, 1168], "ζ = 1/4*": [92, 92, 134, 162, 174, 178, 195, 202, 208, 214, 232, 255, 599, 619, 635, 676, 678, 680, 744, 764, 782, 805, 827, 849, 920, 944, 975, 982, 1034, 1049, 1061, 1068, 1109, 1115, 1134, 1136], "ζ = 1/2": [152, 152, 157, 157, 178, 178, 193, 193, 235, 235, 256, 256, 625, 625, 634, 634, 696, 696, 744, 744, 772, 772, 819, 819, 933, 933, 951, 951, 1042, 1042, 1078, 1078, 1110, 1110, 1125, 1125]}, "(0, 0, ζ)": {"ζ = 0": [0, 0, 0, 122, 145, 154, 173, 191, 199, 231, 236, 272, 601, 617, 656, 685, 696, 718, 731, 734, 745, 774, 914, 915, 916, 976, 988, 1007, 1017, 1033, 1039, 1048, 1052, 1119, 1168, 1204], "ζ = 1/4*": [47, 54, 86, 113, 149, 154, 170, 171, 212, 228, 228, 268, 610, 621, 649, 671, 693, 725, 728, 746, 752, 768, 916, 916, 922, 983, 986, 989, 1002, 1011, 1049, 1051, 1076, 1114, 1175, 1199], "ζ = 1/2": [86, 86, 105, 105, 160, 160, 163, 163, 202, 202, 253, 253, 634, 634, 636, 636, 712, 712, 742, 742, 761, 761, 917, 917, 945, 945, 994, 994, 997, 997, 1050, 1050, 1101, 1101, 1188, 1188]}}, "density_of_states": {"bin_width_cm-1": 100, "percent_of_modes": [2, 20, 11, 0, 0, 0, 16, 12, 5, 11, 12, 10]}, "mean_frequency_cm-1": 648, "mean_frequency_by_element_cm-1": {"Ca": 190, "H": 876}, "debye_temperature_of_the_mean_frequency_K": 1242, "widest_gap_cm-1": 319, "branch_groups": [{"branches": 12, "range_cm-1": [0, 274], "kinetic_energy_percent": {"Ca": 98}}, {"branches": 24, "range_cm-1": [593, 1204], "kinetic_energy_percent": {"H": 99}}], "zero_point_energy_meV_per_atom": 120.4, "vibrational_free_energy_meV_per_atom": {"50 K": 120, "100 K": 119, "200 K": 114, "298 K": 104, "600 K": 49, "1000 K": -71}, "vibrational_entropy_J_per_K_mol_atoms": {"50 K": 0.6, "100 K": 2.9, "200 K": 7.5, "298 K": 11.8, "600 K": 23.2, "1000 K": 34.1}, "isochoric_heat_capacity_J_per_K_mol_atoms": {"50 K": 1.7, "100 K": 5.0, "200 K": 8.8, "298 K": 12.6, "600 K": 19.8, "1000 K": 22.8}, "isochoric_specific_heat_at_298_K_J_per_g_K": 0.895, "mean_on_site_force_constant_N_per_m": {"Ca": 109, "H": 48}, "rms_displacement_along_one_axis_at_298_K_Å": {"Ca": 0.09, "H": 0.157}, "rms_displacement_along_one_axis_at_0_K_Å": {"Ca": 0.051, "H": 0.144}, "rms_displacement_by_axis_at_298_K_Å": {"Ca": {"a": 0.09, "b": 0.09, "c": 0.092}, "H": {"a": 0.158, "b": 0.158, "c": 0.154}}}, "measured": ["The measured standard entropy is 13.8 J/(K·mol of atoms), at 298 K (quoted by Burkmann et al., ChemPhysChem, 2025).", "A measured entropy includes any share of the spins and of the conduction electrons, and what expansion adds, which a value at a fixed volume leaves out.", "Measured: heat capacity 41 J/(mol K) (single crystal, 298 K).", "Measured: heat capacity 41 J/(mol K), or 13.7 J/(K·mol of atoms) (single crystal, 298 K).", "Measured: standard entropy 42 J/(mol K) (298.15 K).", "Measured: standard entropy 41.4 J/(mol K) (single crystal, 298 K).", "Measured: standard entropy 42 J/(mol K) (orthorhombic, 298 K)."], "ground_state": {"method": "r²SCAN", "program": "our DFT code", "energy_above_hull_meV_per_atom": 0, "magnetic_order": "none"}, "notes_on_the_results": {"notes": ["The zone's boundary is listed only where a wave doubles the cell. The softest mode there has 97% of its kinetic energy on Ca, and moves the atoms mostly along b. Ca moves furthest.", "The remaining notes are on the crystal's structure and ground state.", "Only estimates put some other structures of this formula higher, so one may still be lower. They rest partly on a stored DFT result in VASP's r²SCAN, shifted by a fit to the scale of our DFT code's r²SCAN, and partly on a structure that a learned potential relaxed, and DFT didn't."]}, "run_times": {"this_property": ["Our DFT code, r²SCAN single point, 51 runs: from 8 s (12 atoms, 64 k-points) to 19 s (24 atoms, 32 k-points) on 4 vCPUs (AMD EPYC), summing to 12 min.", "Our DFT code, r²SCAN single point, 18 runs (48 atoms, 16 k-points): 10 to 16 s each on 16 vCPUs, summing to 3.7 min.", "Our DFT code, r²SCAN DFPT permittivity and Born charges with their ground state (12 atoms, 60 k-points, further k-points of its own for the field's response): 8 s on 16 vCPUs (AMD EPYC).", "phonopy, phonon spectrum and thermal properties from given force constants (12 atoms): 5 s on 4 vCPUs (Intel Xeon).", "phonopy, phonon density of states from given force constants (12 atoms): 3 s on 4 vCPUs (Intel Xeon).", "phonopy, phonon dispersion from given force constants (12 atoms): 2 s on 4 vCPUs (Intel Xeon).", "Together these used 1.8 vCPU-hours."]}}